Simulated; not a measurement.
{"molecule": "Sc(OMe)", "what": "How methoxoscandium ionises, takes up an electron and breaks into ions, in the gas", "formula": "CH3OSc", "ligands": {"OMe": "methoxo"}, "about": "Each species is calculated as one molecule in vacuum, in its lowest form found. Molecules are chosen to fill series, and some have never been made.", "series": ["The ions of M(OMe), in the gas", "The ions of ScX, in the gas", "The ions of Sc(OMe)ₙ, in the gas", "Ions by the loss of OMe from M(OMe), in the gas", "Ions by the loss of X from ScX, in the gas", "Ions by the loss of OMe from Sc(OMe)ₙ, in the gas"], "method": {"program": "PySCF 2.15.1, with density fitting. Our own code converges most of its orbitals, by direct minimisation, moves the atoms, and does some of its sums in a faster order.", "structures": "Relaxed in ωB97X-D3(BJ) and def2-TZVP (def2-SVP on C and H past 12 atoms), with core potentials beyond Kr, and with diffuse s and p functions for an anion. Differences of its forces gave the harmonic vibrations. Hirshfeld's charges and spins rest on spherical, spin-restricted Hartree–Fock atoms in their ground configurations, with fractional fillings.", "search": "A neutral's shapes, conformers and spins were searched with the learned potential OrbMol-v2, and then with DFT. Each ion was relaxed in its likely spins, first in def2-SVP, from the neutral's structure, from forms that the potential proposed and, with up to 8 atoms, from stretched and bent ones. It's the lowest form that any start reached, even if its bonds changed. Other isomers weren't searched for, and may lie lower.", "energies": "Differences of single points on those structures, with all electrons and scalar relativity (X2C), in x2c-TZVPPall with diffuse s, p and d functions (on H, x2c-TZVPall with a diffuse s). Each electronic state is the lowest found in ωB97X-D3(BJ), and the other methods start from it. Open shells are unrestricted, and so is a singlet where that was found to lower it. The main method is ωB97M-V, whose VV10 term is added after convergence, and B2GP-PLYP is a double hybrid. Each species has the spin that is lowest in ωB97M-V, unless all three other functionals put another lower. PBE0, and r²SCAN more so, tend to spread a hole or an extra electron too widely, which makes such ions too stable. An anion counts only if it holds its electron, in ωB97M-V and at its own structure, since the energy of one that doesn't depends on the basis.", "CCSD(T)": "On BHandHLYP's determinant of the same state, in x2c-QZVPPall with diffuse s to f functions (on H, x2c-TZVPPall with diffuse s and p). The empty orbitals are cut to the natural ones with fillings over about 10⁻⁴, and MP2 adds the rest. The valence is correlated, with the outer core of groups 1 to 12 and the filled d shell of groups 13 and 14. It isn't extrapolated to a complete basis.", "shared_terms": "Every method's value includes the same spin–orbit shift, from two-component X2C with Boettger's screening, in a split-valence basis, with 30% exact and 70% non-collinear Slater exchange, whose spin part is scaled where a transition metal's spin would otherwise change. In tests that scaling itself lowered a state by up to 0.14 eV (2% of an ionisation energy), and which states had it isn't recorded. The shift can also miss much of a degenerate level's lowering, which matters most in small radicals of heavy metals. Adiabatic values and thresholds are for 0 K, with the same unscaled zero-point energies. Vertical ones have none. An affinity is positive where the anion lies below the neutral.", "neutrals_whose_search_was_refined_in_PBE0-D3(BJ)_in_dft": ["OCH3"]}, "checks_against_measurements": ["On 24 measured vertical ionisation energies of transition metals' compounds (d⁰ and d¹⁰ halides and oxides, metallocenes and two carbonyls), ωB97M-V is off by a mean of 0.22 eV (2.3%), which passes the limit of 5% that was set beforehand, as do its trends. It had no case like this one, so this counts as unchecked.", "On 23 measured adiabatic ionisation energies of transition metals' compounds (small oxides, carbonyls, Cp compounds and three monofluorides), ωB97M-V is off by a mean of 0.22 eV (2.9%), which passes the limit of 5% that was set beforehand, as do its trends. It had no case like this one, so this counts as unchecked.", "On 36 measured adiabatic electron affinities of transition metals' compounds (mostly oxides and carbonyls, with only two halides), ωB97M-V is off by a mean of 0.20 eV (9.8%), which passes the limit of 12% that was set beforehand, as do its trends. It had no case like this one, so this counts as unchecked.", "On 14 measured vertical detachment energies (two thirds of them of metal halides' closed-shell anions), ωB97M-V is off by a mean of 0.13 eV (2.7%), but that is too few to judge. It gave no value for 1 more. Its mean signed error is -2.0%, and its largest is 0.22 eV. Its differences between related molecules are 17% off, and 5 of the 5 that are clearly not zero have the right sign. The other methods' mean errors are PBE0-D3(BJ) 11.1% on 14, r²SCAN-D4 15.0% on 14, B2GP-PLYP-D3(BJ) 5.4% on 14, CCSD(T) 1.2% on 14.", "On 16 measured thresholds of dissociative ionisation (of halomethanes, three hydrides and three carbonyls), ωB97M-V is off by a mean of 0.25 eV (2.1%), which passes the limit of 3% that was set beforehand, as do its trends. It had no case like this one, so this counts as unchecked.", "Vertical affinities and the other thresholds have no check of their own."], "check_of_the_search": "120 of these molecules, of up to 25 atoms, were drawn at random and calculated again from other starts, with twice the search. Of 63 main-group ones, 59 kept their ionisation energies and adiabatic affinity within 0.05 eV (about 0.5% of an ionisation energy), and in 1 a value changed by over 0.2 eV or only one search found the ion. Of 57 with a transition metal, 54 kept their ionisation energies and adiabatic affinity within 0.05 eV (about 0.5% of an ionisation energy), and in none a value changed by over 0.2 eV or only one search found the ion.", "check_in_a_second_code": "Psi4 1.11 repeated ωB97M-V's single points for 56 small molecules drawn at random, from its own first guess and with no search for the electronic state. Of 99 adiabatic ionisation energies and affinities, 88 agree within 0.02 eV (about 0.2% of an ionisation energy, or 1% of an affinity), and 9 differ by over 0.1 eV. In 8 of those Psi4's total energies are the higher, as they would be if it stopped in a higher state. The median difference is 0.3 meV. ", "doubts": ["Some of these results are doubtful; see the notes after them."], "ionisation": {"vertical_ionisation_energy": {"eV": {"ωB97M-V": 6.12, "PBE0-D3(BJ)": 5.97, "r²SCAN-D4": 5.88, "B2GP-PLYP-D3(BJ)": 6.26, "CCSD(T)": 6.54}, "agreement": "They agree on its sign, and span 0.66 eV (11% of ωB97M-V's).", "of_which_eV": {"spin–orbit": 0.0}}, "adiabatic_ionisation_energy": {"eV": {"ωB97M-V": 6.13, "PBE0-D3(BJ)": 6.04, "r²SCAN-D4": 5.88, "B2GP-PLYP-D3(BJ)": 6.26, "CCSD(T)": 6.55}, "agreement": "They agree on its sign, and span 0.67 eV (11% of ωB97M-V's).", "of_which_eV": {"zero-point": 0.01, "spin–orbit": 0.0}}, "the_ion's_relaxation_from_the_neutral's_structure_in_ωB97M-V_eV": -0.01, "the_orbital_that_is_emptied_in_ωB97M-V": {"percent_on": {"Sc 4s": 80, "Sc 3d": 13, "beyond the free atoms' filled and partly filled shells": 7}, "rms_radius_Å": 2.0, "without_that_electron_it_is_a": "doublet"}}, "attachment": {"vertical_electron_affinity": {"eV": {"ωB97M-V": 0.22, "PBE0-D3(BJ)": 0.39, "r²SCAN-D4": 0.39, "B2GP-PLYP-D3(BJ)": 0.12, "CCSD(T)": 0.1}, "agreement": "They agree on its sign, and span 0.29 eV (132% of ωB97M-V's).", "of_which_eV": {"spin–orbit": 0.0}}, "adiabatic_electron_affinity": {"eV": {"ωB97M-V": 0.42, "PBE0-D3(BJ)": 0.54, "r²SCAN-D4": 0.5, "B2GP-PLYP-D3(BJ)": 0.32, "CCSD(T)": 0.28}, "agreement": "They agree on its sign, and span 0.26 eV (62% of ωB97M-V's).", "of_which_eV": {"zero-point": 0.03, "spin–orbit": 0.0}}, "anion's_vertical_detachment_energy": {"eV": {"ωB97M-V": 0.6, "PBE0-D3(BJ)": 0.7, "r²SCAN-D4": 0.62, "B2GP-PLYP-D3(BJ)": 0.54, "CCSD(T)": 0.53}, "agreement": "They agree on its sign, and span 0.17 eV (28% of ωB97M-V's).", "of_which_eV": {"spin–orbit": 0.0}}, "the_ion's_relaxation_from_the_neutral's_structure_in_ωB97M-V_eV": -0.17, "the_extra_electron's_orbital_in_the_relaxed_anion_in_ωB97M-V": {"percent_on": {"Sc 3d": 71, "Sc 4s": 7, "beyond the free atoms' filled and partly filled shells": 22}, "rms_radius_Å": 1.4, "note": "One of the two states is a broken-symmetry singlet, which can make this orbital too local.", "without_that_electron_it_is_a": "singlet"}}, "breaking": {"a_threshold_is": "The least energy that an electron has to bring, for two parts at rest in their lowest forms. An ion can appear later than that, since no barrier or rate of breaking is calculated, and attachment happens only at the molecule's resonances, which aren't calculated either. A negative threshold means that the step gives out energy. To break a bond into neutrals or an ion pair, an electron usually has to excite the molecule first, which can take several eV more than the energy given. Only the breaks that are listed were calculated, and another, such as one within a ligand or the loss of H2 or HX, may need less.", "breaks": [{"parts": [{"species": "Sc", "name": "scandium atom", "spins": {"Sc": "doublet", "Sc⁺": "triplet"}, "in_ωB97M-V_eV": {"adiabatic ionisation energy": 6.47}, "notes": ["The lowest form found of Sc⁻ doesn't hold its electron in ωB97M-V."]}, {"species": "OCH3", "name": "methoxy radical", "spins": {"OCH3": "doublet", "OCH3⁺": "singlet", "OCH3⁻": "singlet"}, "in_ωB97M-V_eV": {"adiabatic ionisation energy, to OCH3⁺ (rearranged)": 7.17, "adiabatic electron affinity": 1.46}, "notes": ["OCH3⁺ has 1 stretched or broken C–H bond (1.89 Å) and 1 new O–H contact at a bonding distance (0.98 Å).", "In the search's def2-SVP, the lowest form with the neutral's bonds is a triplet 3.5 eV higher, which may not be a minimum."]}], "thresholds": [{"bond dissociation energy at 0 K": "Sc(OMe) → Sc + OCH3", "eV": {"ωB97M-V": 4.35, "PBE0-D3(BJ)": 4.37, "r²SCAN-D4": 4.6, "B2GP-PLYP-D3(BJ)": 4.52, "CCSD(T)": 4.76}, "agreement": "They agree on its sign, and span 0.41 eV (9% of ωB97M-V's).", "of_which_eV": {"zero-point": -0.13, "spin–orbit": 0.0}}, {"dissociative ionisation": "e⁻ + Sc(OMe) → Sc⁺ + OCH3 + 2 e⁻", "eV": {"ωB97M-V": 10.82, "PBE0-D3(BJ)": 10.71, "r²SCAN-D4": 10.73, "B2GP-PLYP-D3(BJ)": 10.99, "CCSD(T)": 11.32}, "agreement": "They agree on its sign, and span 0.61 eV (6% of ωB97M-V's).", "of_which_eV": {"zero-point": -0.13, "spin–orbit": 0.0}, "dissociation_energy_of_Sc(OMe)⁺_into_these_in_ωB97M-V_eV": 4.69}, {"dissociative ionisation": "e⁻ + Sc(OMe) → Sc + OCH3⁺ (rearranged) + 2 e⁻", "eV": {"ωB97M-V": 11.52, "PBE0-D3(BJ)": 11.74, "r²SCAN-D4": 12.04, "B2GP-PLYP-D3(BJ)": 11.69, "CCSD(T)": 11.9}, "agreement": "They agree on its sign, and span 0.52 eV (5% of ωB97M-V's).", "of_which_eV": {"zero-point": -0.02, "spin–orbit": 0.0}, "dissociation_energy_of_Sc(OMe)⁺_into_these_in_ωB97M-V_eV": 5.4}, {"dissociative attachment": "e⁻ + Sc(OMe) → Sc + OCH3⁻", "eV": {"ωB97M-V": 2.89, "PBE0-D3(BJ)": 3.0, "r²SCAN-D4": 3.21, "B2GP-PLYP-D3(BJ)": 3.02, "CCSD(T)": 3.22}, "agreement": "They agree on its sign, and span 0.33 eV (11% of ωB97M-V's).", "of_which_eV": {"zero-point": -0.16, "spin–orbit": 0.0}, "dissociation_energy_of_Sc(OMe)⁻_into_these_in_ωB97M-V_eV": 3.31}, {"ion pair": "e⁻ + Sc(OMe) → Sc⁺ + OCH3⁻ + e⁻", "eV": {"ωB97M-V": 9.36, "PBE0-D3(BJ)": 9.34, "r²SCAN-D4": 9.34, "B2GP-PLYP-D3(BJ)": 9.49, "CCSD(T)": 9.78}, "agreement": "They agree on its sign, and span 0.44 eV (5% of ωB97M-V's).", "of_which_eV": {"zero-point": -0.16, "spin–orbit": 0.0}}]}], "notes": ["In ωB97M-V the lowest dissociative ionisation here is e⁻ + Sc(OMe) → Sc⁺ + OCH3 + 2 e⁻, at 10.82 eV. It's the lowest in the other methods too."]}, "structures": [{"species": "Sc(OMe)", "spin": "singlet", "⟨S²⟩_in_ωB97M-V": 0.07, "spins_relaxed": ["singlet", "triplet"], "electronic_energies_of_other_low_spins_over_this_one_eV": {"triplet": {"ωB97M-V": 0.39, "PBE0-D3(BJ)": 0.16, "r²SCAN-D4": 0.13, "B2GP-PLYP-D3(BJ)": 0.45}}, "starts_relaxed": {"by the learned potential": 50, "by DFT": 10}, "in_ωB97X-D3(BJ)": {"parts": [{"part": "Sc", "count": 1, "Hirshfeld_charge_e": 0.23, "Hirshfeld_spin": 0.0}, {"part": "OMe", "count": 1, "distances_Å": {"Sc–O": 1.802}, "Hirshfeld_charge_e": -0.23, "Hirshfeld_spin": 0.0}], "zero_point_energy_eV": 1.127, "harmonic_wavenumbers_cm⁻¹": "138 146 567 1182 1183 1214 1485 1503 1503 3036 3109 3109", "atoms_Å": "Sc 0.000 0.000 0.000; C 0.058 1.666 -2.735; O 0.031 0.933 -1.542; H 0.003 2.738 -2.520; H 0.984 1.463 -3.281; H -0.792 1.390 -3.367"}}, {"species": "Sc(OMe)⁺", "spin": "doublet", "⟨S²⟩_in_ωB97M-V": 0.75, "starts_relaxed": {"by the learned potential": 14, "by DFT": 3}, "in_ωB97X-D3(BJ)": {"parts": [{"part": "Sc", "count": 1, "Hirshfeld_charge_e": 1.15, "Hirshfeld_spin": 1.0}, {"part": "OMe", "count": 1, "distances_Å": {"Sc–O": 1.8}, "Hirshfeld_charge_e": -0.15, "Hirshfeld_spin": 0.0}], "zero_point_energy_eV": 1.137, "harmonic_wavenumbers_cm⁻¹": "163 168 598 1179 1179 1194 1489 1500 1501 3067 3154 3155", "atoms_Å": "Sc 0.000 0.000 0.000; C 0.026 1.705 -2.732; O 0.014 0.949 -1.530; H -0.013 2.770 -2.494; H 0.940 1.491 -3.288; H -0.840 1.437 -3.339"}}, {"species": "Sc(OMe)⁻", "spin": "doublet", "⟨S²⟩_in_ωB97M-V": 0.75, "spins_relaxed": ["doublet", "quartet"], "starts_relaxed": {"by the learned potential": 28, "by DFT": 5}, "in_ωB97X-D3(BJ)": {"parts": [{"part": "Sc", "count": 1, "Hirshfeld_charge_e": -0.57, "Hirshfeld_spin": 0.99}, {"part": "OMe", "count": 1, "distances_Å": {"Sc–O": 1.931}, "Hirshfeld_charge_e": -0.43, "Hirshfeld_spin": 0.01}], "zero_point_energy_eV": 1.094, "harmonic_wavenumbers_cm⁻¹": "88 96 466 1184 1184 1223 1479 1500 1500 2949 2985 2985", "atoms_Å": "Sc 0.000 0.000 0.000; C 0.031 1.753 -2.807; O 0.019 1.018 -1.641; H -0.012 2.837 -2.611; H 0.943 1.569 -3.399; H -0.827 1.509 -3.455"}}], "notes_on_the_results": {"doubts": ["ωB97M-V is 0.50 eV from CCSD(T) for e⁻ + Sc(OMe) → Sc⁺ + OCH3 + 2 e⁻ (and over 0.35 eV for the adiabatic ionisation energy, the vertical ionisation energy and 3 more thresholds), so the main value is unsure.", "In the reference determinant of CCSD(T), Sc(OMe) is a mixture of spins (⟨S²⟩ is 0.22, against 0.00 for a pure singlet), which makes CCSD(T) and B2GP-PLYP-D3(BJ) less sure.", "In r²SCAN-D4, Sc⁺ slid away from the electronic state that it started in.", "The lowest state of Sc(OMe)⁺ at the neutral's structure differs from the neutral's by more than one electron's orbital, so a spectrum's first strong band may be another's.", "In ωB97M-V, Sc(OMe) at the anion's structure is a mixture of spins (⟨S²⟩ is 0.29, against 0.00 for a pure singlet), and no energy is corrected for that."]}, "run_times": ["search over shapes, conformers and spins, with the learned potential OrbMol-v2 (6 atoms): 19 s on 4 vCPUs (AMD EPYC).", "ωB97X-D3(BJ) relaxations of a neutral species, with its vibrations, and its single points in four functionals and with spin–orbit coupling, and its ions at that structure, its Hartree–Fock orbitals and its dipole in small fields, in PySCF, 3 runs (1 to 6 atoms): 64 to 415 s each on 4 vCPUs (AMD EPYC).", "CCSD(T) in a quadruple-zeta basis, in PySCF, 3 runs (6 atoms): 122 to 328 s each on 8 vCPUs (AMD EPYC, Intel Xeon).", "search over the ions' shapes, conformers and spins, with the learned potential OrbMol-v2, 2 runs (5 to 6 atoms): 20 to 34 s each on 4 vCPUs (AMD EPYC).", "ωB97X-D3(BJ) relaxations of a cation, with its vibrations, and its single points in four functionals and with spin–orbit coupling, in PySCF, 3 runs (1 to 6 atoms): 31 to 230 s each on 4 vCPUs (AMD EPYC).", "ωB97X-D3(BJ) relaxations of an anion, with its vibrations, and its single points in four functionals and with spin–orbit coupling, in PySCF, 2 runs (5 to 6 atoms): 70 to 434 s each on 4 vCPUs (AMD EPYC).", "CCSD(T) in a quadruple-zeta basis, in PySCF, 5 runs (1 to 5 atoms): 11 to 30 s each on 4 vCPUs (AMD EPYC).", "ωB97X-D3(BJ) relaxations of an anion, in PySCF (1 atoms): 58 s on 4 vCPUs (Intel Xeon).", "a repeat of two charges' ωB97M-V single points, for the orbital between them, in PySCF, 3 runs (6 atoms): 48 to 53 s each on 4 vCPUs (AMD EPYC)."]}